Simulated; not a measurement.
{"formula": "TbPS", "space_group": "Pnma", "property": "band gap under pressure", "method": {"name": "r²SCAN, from cells of slightly less and more volume with the shape and atoms relaxed, at 0 K", "program": "our DFT code", "known_error": "In our tests of r²SCAN on nine mostly stiff crystals without moments, the gap's dE/d ln V was on average 1.0 eV from the measured one and its dE/dP 7 meV per GPa, though a soft crystal's error per GPa can be many times that; none of those tests used our PAW files with 4f in the core."}, "notes": ["With 4f held in the core, the band edges are those of the other electrons, and the real crystal may have a 4f level between them.", "The remaining notes are on the crystal's structure and ground state.", "Tb is calculated as trivalent, with its 4f electrons held in the core, so their moment and levels are left out. Its PAW file is pslibrary's, regenerated with an added f projector that was set by agreement with VASP."], "caution": "Some of these results are doubtful; see the notes after them.", "structure": {"cell": {"a": 5.392, "b": 5.349, "c": 16.757}, "sites": [["Tb", "4c", 0.0136, 0.25, 0.1469], ["Tb", "4c", 0.4848, 0.25, 0.862], ["P", "8d", 0.2037, 0.539, 0.9973], ["S", "4c", 0.01, 0.25, 0.3162], ["S", "4c", 0.4861, 0.25, 0.689]], "relaxed_in": "r²SCAN", "starting_structure": "a calculated one from the Materials Project"}, "values": {"gap_slope_with_pressure_meV_per_GPa": -22.8, "gap_slope_with_log_volume_eV": 1.99, "least_direct_gap_slope_with_log_volume_eV": null, "hydrostatic_bulk_modulus_GPa": 87.5}, "ground_state": {"method": "r²SCAN", "program": "our DFT code", "energy_above_hull_meV_per_atom": 0, "band_gap_eV": 0.56, "magnetic_order_without_4f_moments": "none"}, "notes_on_the_results": {"notes": ["With 2% less and more volume (steps of 0.02 in ln V), and the shape and atoms relaxed, the pressure changes by +1.83 and −1.67 GPa, which is a bulk modulus of 87.5 GPa. Each 1% of volume changes a by 0.34%, b by 0.31% and c by 0.34%.", "The r²SCAN gap changes by −40 meV when squeezed and by +39 meV when stretched, so dE/d ln V is 1.99 eV and dE/dP is −22.8 meV per GPa.", "The least direct gap changes by −58 meV when squeezed and by +47 meV when stretched. Those make no single slope. The squeezed side alone gives a dE/d ln V of 2.91 eV and the stretched side 2.35, and neither counts as a result.", "The remaining notes are on the crystal's structure and ground state.", "At its size, the gap in r²SCAN is typically 20 to 40% too narrow, by our tests, and can be under half the real one."]}, "run_times": {"this_property": ["Our DFT code, r²SCAN relaxation in a fixed cell, 6 runs (24 atoms, 100 k-points): from 23 s (3 steps) to 43 s (4 steps) on 16 vCPUs (AMD EPYC), summing to 3.1 min.", "Our DFT code, r²SCAN single point with band energies, 3 runs (24 atoms, 50 k-points): from 14 s to 15 s (both of those: bands at 35 k-points) on 16 vCPUs (AMD EPYC), summing to 43 s.", "Together these used 61 vCPU-minutes."]}}